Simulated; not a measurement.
{"formula": "Ta2O5", "space_group": "Pbam", "property": "dielectric response", "method": {"name": "r²SCAN perturbation theory, at 0 K", "program": "dft", "known_error": "In our tests against measurements, in r²SCAN, electronic permittivities under 5, in transition metals' compounds, were typically 10% off (4 crystals), and static ones under 20 were 4% off (85, mostly measured at room temperature)."}, "notes": ["The indices and the reflectance, at normal incidence, hold well below the gap and above the vibrations, and the polarisability is by Clausius and Mossotti's relation. A single permittivity is a mean over directions, and the single index and the reflectance follow from the mean electronic permittivity. The principal indices are listed lowest first, and the birefringence is their spread.", "Tensors have x along a and y in the plane of a and b, and a Born tensor is that of the atom at its site's listed position, with a row for each direction of the field. An element's sites are numbered in the structure's order.", "The listed frequencies are harmonic, at Γ and transverse, with each degenerate set given once. Stability away from Γ wasn't calculated.", "The values leave out spin–orbit coupling.", "The remaining notes are on the crystal's structure and ground state.", "In a wide-gap oxide of Ti, V, Nb, Ta, Mo or W, the gap in r²SCAN is typically 0 to 15% below the measured edge of absorption, by our tests."], "caution": "The crystal's structure or ground state is in some doubt; see the notes after the results.", "structure": {"cell": {"a": 5.604, "b": 12.122, "c": 3.564}, "sites": [["Ta", "4g", 0.1473, 0.1424, 0], ["O", "2a", 0, 0, 0], ["O", "4g", 0.1173, 0.7718, 0], ["O", "4h", 0.2363, 0.6179, 0.5]], "relaxed_in": "r²SCAN", "starting_structure": "a calculated one from the Alexandria database"}, "values": {"static_permittivity": 12.7, "electronic_permittivity": 3.65, "ionic_permittivity": 9.02, "refractive_index": 1.91, "principal_refractive_indices": [1.779, 1.962, 1.983], "birefringence": 0.205, "reflectance_below_the_gap": 0.098, "electronic_polarisability_Å3_per_formula_unit": 13.5, "static_permittivity_tensor": [[7.03, 0, 0], [0, 18.8, 0], [0, 0, 12.2]], "electronic_permittivity_tensor": [[3.16, 0, 0], [0, 3.85, 0], [0, 0, 3.93]], "born_charges_e": [{"site": "Ta", "mean": 6.3, "tensor": [[4.96, 1.11, 0], [1.38, 7.0, 0], [0, 0, 6.92]]}, {"site": "O1", "mean": -2.77, "tensor": [[-1.16, -1.2, 0], [-2.32, -5.9, 0], [0, 0, -1.26]]}, {"site": "O2", "mean": -2.35, "tensor": [[-3.26, 2.18, 0], [2.18, -2.85, 0], [0, 0, -0.96]]}, {"site": "O3", "mean": -2.55, "tensor": [[-1.13, 0.21, 0], [0.3, -1.2, 0], [0, 0, -5.33]]}], "infrared_active_frequencies_cm-1": [58, 154, 179, 184, 243, 267, 281, 288, 342, 391, 445, 448, 624, 680, 780, 956, 1021], "permittivity_that_each_adds": [0.0, 0.89, 0.44, 0.02, 3.08, 1.53, 0.0, 0.06, 0.25, 0.0, 0.09, 0.01, 1.22, 0.98, 0.44, 0.01, 0.0], "other_optical_frequencies_cm-1": [42, 53, 75, 89, 145, 168, 200, 203, 208, 252, 276, 298, 333, 352, 386, 458, 468, 623, 625, 626, 789, 1014], "highest_polar_longitudinal_frequency_cm-1": 1025}, "measured": ["Measured on Ta2O5 (phase not stated): electronic permittivity 4.8.", "Measured on Ta2O5 (phase not stated): electronic permittivity 4.84 (refractive index squared).", "Measured on Ta2O5 (phase not stated): refractive index 2.24 (single crystal, at 514.5 nm).", "Measured on Ta2O5 (phase not stated): refractive index 2.28 (at 400 nm).", "Measured on Ta2O5 (phase not stated): static permittivity 26.", "Measured on Ta2O5 (amorphous): static permittivity 25.", "Measured on Ta2O5 (phase not stated): static permittivity 27 (293 K)."], "ground_state": {"method": "r²SCAN", "program": "dft", "energy_above_hull_meV_per_atom": 114, "magnetic_order": "none"}, "notes_on_the_results": {"notes": ["Of the 9.02 that the ions add to the mean permittivity, 3.08 comes from the vibration at 243 cm⁻¹ (kinetic energy 87% O and 13% Ta), 1.53 from that at 267 cm⁻¹ (87% O and 13% Ta) and 1.22 from that at 624 cm⁻¹ (95% O). The lowest vibration that adds 0.1 or more is at 154 cm⁻¹ (64% Ta and 36% O), and adds 0.89. The polar vibrations' mean frequency, weighted by what each adds and taken over inverse squares, is 259 cm⁻¹.", "The lowest optical vibration's kinetic energy is 72% Ta and 28% O, and the highest one's 98% O.", "The structure's symmetry forbids piezoelectricity.", "The remaining notes are on the crystal's structure and ground state.", "The crystal lies 114 meV per atom above another structure of this formula, one built by analogy with a form of Nb₂O₅, in space group C2/c.", "Another structure of this formula, one from the Materials Project in space group C2/m, lies 101 meV per atom below the crystal."]}, "run_times": {"this_property": ["r²SCAN DFPT Γ-point phonons, permittivity and Born charges with their ground state (14 atoms, 48 k-points, further k-points of its own for the field's response): 30 s on 16 vCPUs (AMD EPYC)."]}}